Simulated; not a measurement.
{"formula": "ZnO", "space_group": "P6_3mc", "property": "point defect", "of": {"defect": "In on Zn's site", "site": ["Zn", "2b", "1/3", "2/3", 0.1665]}, "method": {"name": "r²SCAN supercell at one k-point, searched from several starting structures in PBEsol, relaxed in VASP, given its energies by single points in our DFT code, corrected for its size, and set against HSE06's band edges", "program": "VASP 6.6.1 for the supercells' structures, with our DFT code for their energies, our DFT code for the band edges and the permittivity, and pydefect 0.10.1 for the correction", "known_error": "Twenty donors' levels were 0.15 eV from measured ones on average, but the seven deeper than 0.1 eV were 0.4 off and the worst 1.4; formation energies were 0.5 eV off for Schottky and Frenkel pairs, nearly all in halides, and a like calculation of neutral oxygen vacancies was 0.8 eV off. All those tests but the oxygen vacancies' had VASP's energies for the supercells, and not our DFT code's. The cells weren't relaxed again in our DFT code, which would usually change the energies only slightly."}, "notes": ["The remaining notes are on the crystal's structure and ground state.", "A crystal with this formula and space group has been made, but this one began from another, predicted structure, and needn't have the same arrangement of atoms.", "The gap of an oxide of Zn, Cd, In or tetravalent Sn in r²SCAN is often half the real one."], "caution": "Some of these results are doubtful; see the notes after them.", "structure": {"cell": {"a": 3.224, "c": 15.732}, "sites": [["Zn", "2a", 0, 0, 0], ["Zn", "2b", "1/3", "2/3", 0.1665], ["Zn", "2b", "1/3", "2/3", 0.8333], ["O", "2a", 0, 0, 0.1252], ["O", "2b", "1/3", "2/3", 0.292], ["O", "2b", "1/3", "2/3", 0.9588]], "relaxed_in": "r²SCAN", "starting_structure": "a calculated one from the Open Quantum Materials Database"}, "values": {"host_band_gap_eV": 2.44, "stable_charges": [1, 0], "further_charges_may_be_stable": true, "transition_levels": [{"charges": "+1/0", "above_valence_band_eV": 2.41, "below_conduction_band_eV": 0.03, "kind": "shallow donor"}], "formation_energy_with_fermi_level_at_valence_band_top_eV": {"+1": -1.95, "0": 0.46}, "formation_energy_with_fermi_level_in_mid_gap_eV": -0.73, "growth_for_these_energies": {"favours_the_defect": "most", "chemical_potentials_from_elements_at_0_K_eV": {"In": -0.03, "Zn": -0.2}, "in_equilibrium_with": ["solid InO from Alexandria"]}}, "measured": ["Measured on ZnO (wurtzite, P63mc): defect level below the conduction band 63.2 meV (for In, donor, Zn site, liquid-helium temperature).", "Measured on ZnO (wurtzite, P63mc): defect level below the conduction band 63.2 meV, or 0.0632 eV (for In, donor, Zn site, liquid-helium temperature)."], "ground_state": {"method": "r²SCAN", "program": "our DFT code", "energy_above_hull_meV_per_atom": 6, "magnetic_order": "none"}, "notes_on_the_results": {"notes": ["Charges from +1 to −1 were calculated, in a supercell of 108 atoms whose images lie 9.7 Å apart. There, at one mean-value k-point, away from Γ, VASP relaxed eleven defect structures with PBEsol, and then, with r²SCAN, the best at each charge that the defect held. A relaxation stops, often at its first step in the second functional, once it is predicted to gain under 4 meV more in the first or 8 meV in the second, and that gain is counted. One that runs out of steps may have up to 50 meV left. The size correction (after Kumagai and Oba) uses a static permittivity of 9.1 to 9.4 by axis. Of three sites it is on the one that is lowest at a charge of +1, by 0.05 and 0.05 eV in PBEsol. Its other charges were started only there, and on another site its levels may differ.", "Aligned by the mean electrostatic potential, HSE06's valence-band top lies 0.91 eV below r²SCAN's, and its conduction-band bottom 0.37 eV above r²SCAN's, whose gap is 1.16 eV with the supercell's settings. Unless it is said below, a deep level stays put while those edges move, so its depth changes by that edge's shift.", "The formation energies and levels are from single points in our DFT code with r²SCAN, at the same k-point, on the structures that VASP relaxed: the perfect cell's and the defect's at charges of +1, 0 and −1. The elements' energies are our DFT code's too, as the chemical potentials are. The structures, the spins, the orbitals that decide which states count and the band masses are VASP's. So are r²SCAN's own gap and band edges above.", "The level (+1/0) is shallow: no deeper state of its electron was found by a search that began in PBEsol, and a hydrogen-like model with a calculated band mass of 0.2 free-electron masses binds it by roughly 0.032 eV.", "At a charge of +1, it has 4 O at 2.06 Å, where Zn had 4 O at 1.97 Å.", "At a charge of −1 the extra electrons spread widely from each of the search's usual starting structures that settled in PBEsol, whose conduction band lies too low. So three distorted starting structures were relaxed again at a k-point where that band lies 0.88 eV higher. None gave a settled structure with those electrons localised in the gap. A DX centre isn't ruled out.", "With the Fermi level at the valence-band top, the formation energy is 4.58 eV at a charge of −1. By these runs that charge is never stable, and in a larger cell the defect may not keep it.", "O₂ is taken as no richer than at 1000 K and 1 bar, and all else is at 0 K. With the Fermi level less than 1.95 eV above the valence-band top its energy is below zero, so it would form until it had pushed the Fermi level back.", "Only the nearest neighbours are listed, so longer bonds may be left out. HSE06 often makes so wide a gap too narrow, by a few tenths of an eV or, in the widest, by over 2 eV, so levels may lie further from one edge or both than is given, and one just inside the true gap may be missed. The edges' error also passes into the formation energies of charged states, and of those with a shallow or localised carrier.", "The remaining notes are on the crystal's structure and ground state.", "The crystal lies 6 meV per atom above another structure of this formula, a measured one (COD 2300450) in space group P6_3mc too but with its atoms arranged differently."]}, "run_times": {"this_property": ["Our DFT code, r²SCAN single point (12 atoms, 98 k-points): 8 s on 4 vCPUs (AMD EPYC).", "Our DFT code, HSE06 single point (12 atoms, 162 k-points): 40 s on 16 vCPUs (AMD EPYC).", "Our DFT code, r²SCAN single point with band energies (12 atoms, 162 k-points, bands at 4 k-points): 9 s on 4 vCPUs (AMD EPYC).", "Our DFT code, r²SCAN DFPT Γ-point phonons, permittivity and Born charges with their ground state (12 atoms, 200 k-points, 675-point k-mesh for the density and further k-points of its own for the field's response): 90 s on 16 vCPUs (AMD EPYC).", "pydefect, finite-size charge corrections, 11 runs: 3 to 4 s each on 4 vCPUs (AMD EPYC), summing to 34 s.", "Our DFT code, r²SCAN single point, 4 runs (108 atoms, 1 k-point): from 32 s (charged cell) to 64 s (spin-polarised) on 4 vCPUs (Intel Xeon), summing to 2.9 min.", "Its runs, timed or not, include those on the perfect crystal, and any on an element, but not those behind its hull of competing phases."]}}